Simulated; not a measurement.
{"formula": "CsZn2MnI8", "space_group": "R-3", "property": "magnetic ground state among collinear orders", "method": {"name": "r²SCAN+U+rVV10 (U = 1.7 eV on Mn)", "program": "dft", "known_error": "On oxides and halides with a U in our tests, it told rightly whether a magnet has a net moment or is an antiferromagnet in 158 of 184, missed measured ordered moments by 0.3 μB on average, and gave an order to 10 of 11 that really have none. Its competing phases and elements may have used any of our builds. Put on one zero, their energies agreed within 0.13 meV per atom in nine of ten, but about one magnetic run in fifty ended in another state."}, "notes": ["The moments are spins alone, and a site's is that within a sphere whose radius is about 0.4 of its atom's shortest bond.", "A label such as I1 counts that element's sites, in the structure's order.", "The values with spin–orbit coupling rest on a further run, with no atom moved and the spins started along c. All the others leave it out.", "The polarisation is averaged over about 0.1 eV.", "Moments that are too large can reverse the polarisation's sign, as they do in iron."], "caution": "Some of these results are doubtful; see the notes after them.", "values": {"magnetic_order": "ferromagnetic", "kind_of_order_is_decided_in_this_method": true, "net_moment_μB_per_formula_unit": 4.04, "magnetisation_T": 0.11, "site_moments_μB": {"Mn": 4.56, "I1": -0.09, "I2": -0.04}, "spin_polarisation_at_fermi_level_percent": 74, "with_spin_orbit": {"sizes_of_spin_moments_μB": {"Mn": 4.58}, "net_spin_moment_μB_per_formula_unit": 4.7}, "without_it_on_the_same_k_points": {"sizes_of_spin_moments_μB": {"Mn": 4.56}, "net_spin_moment_μB_per_formula_unit": 4.06}, "list_of_orders": [{"order": "parallel spins", "energy_meV_per_magnetic_atom": 0}, {"order": "spins opposed in none of the Mn–Mn pairs at 7.10 Å and half at 11.02 Å", "energy_meV_per_magnetic_atom": 11.0}, {"order": "spins opposed in none of the Mn–Mn pairs at 7.10 Å and all at 11.02 Å", "energy_meV_per_magnetic_atom": 16.6}, {"order": "spins opposed in 2/3 of the Mn–Mn pairs at 7.10 Å and 1/3 at 11.02 Å", "energy_meV_per_magnetic_atom": 24}]}, "structure": {"cell": {"a": 7.102, "c": 30.683}, "sites": [["Cs", "3a", 0, 0, 0], ["Zn", "6c", 0, 0, 0.2476], ["Mn", "3b", 0, 0, 0.5], ["I", "6c", 0, 0, 0.3318], ["I", "18f", -0.0054, 0.3482, 0.2218]], "relaxed_in": "r²SCAN+U+rVV10 (U = 1.7 eV on Mn)", "starting_structure": "a calculated one from the Alexandria database"}, "ground_state": {"method": "r²SCAN+U+rVV10", "program": "dft", "energy_above_hull_meV_per_atom": 72}, "notes_on_the_results": {"notes": ["By their coarse meshes of k-points, the list's energies can be several meV off.", "The crystal's relaxation moved far from the starting structure.", "This is the lowest state found from ten collinear starts. The list's distances and energies, per Mn, are from rougher runs with fewer k-points, on the structure relaxed from parallel spins. With the two compared states relaxed and with the full k-points, the best other state of short period (spins opposed in none of the pairs at 7.10 Å and all at 11.02 Å) lies 16.9 meV per Mn higher. An order that turns over less often, as with two layers up and two down, or unevenly, as with one spin in four, lies closer to parallel spins, at +9.6 meV per Mn with the full k-points, but isn't counted as the best other state. The list leaves out further states, from +28 up.", "The electrons with a U may settle in several states, and this is the lowest that a search found in this cell.", "The ground state's Fermi level lies about 0.1 eV below a gap of about 2.9 eV, with 1 hole between them for every 12 atoms. The minority spin has a gap of 3.07 eV, with the Fermi level within 0.05 eV of its lower edge.", "The crystal comes out as a metal with its U, which suits insulators: a U favours moments, and an order of charges or orbitals that would open a gap can be missed."]}}